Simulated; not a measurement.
{"formula": "Mn2HfTiO6", "space_group": "R3", "property": "orbital make-up of the electronic states", "method": {"name": "r²SCAN+U (U = 1.7 eV on Mn and 1.4 eV on Ti), with Löwdin's projections of the states", "program": "our DFT code", "known_error": "In our tests on eleven compounds of Cr to Ni, VASP's U, which acts on other orbitals than our DFT code's, gave the d states 1 to 9 points more of the valence edge, in one made the lowest empty state another band's, and moved the d states' centre up by up to 0.4 eV and the anion's p down by up to 0.6 in the five where those were compared, while another choice of orbitals often changes a share by 10 to 60% of itself."}, "notes": ["Our DFT code projects the states on free atoms' orbitals, made orthogonal by Löwdin's method, and our own script averages over energy, so counts and shares are approximate.", "A shell's centre is the mean energy of the middle 80% of its filled states, over all its element's atoms, and its marks are the means around their 10% and 90% points. Its count includes its share of the bonds, so a formally empty shell has one too.", "What a shell has below the lowest energy that is counted, as in the 2s bands of N, O and F, is left out, so its count can be short.", "Energies are from the valence-band top, and states are counted down to −12 eV. A shell may have gaps between its marks, so its centre is a mean and needn't be a level. Weight in a distant band can pull a mark far out, and the centre too.", "The U lowers the filled states of the shell that it acts on and raises the empty ones, so these figures depend on its size.", "The shares of the highest filled and the lowest empty state are means over any states that are degenerate with them. Those within 0.3 eV can differ, since a flatter band nearby can outweigh that state.", "The rest of the states lies in shells that aren't named, such as most elements' outer s, or in no orbital, as between the atoms. Most metals' empty p shells aren't projected on, so their neighbours' counts and shares take in part of that weight.", "These states are calculated without spin–orbit coupling, which would split Hf 5d.", "The remaining notes are on the crystal's structure and ground state.", "In our tests on oxides of divalent Mn or Ni, the gap in r²SCAN with a U was mostly too narrow, by up to 1.8 eV.", "r²SCAN+U can choose the wrong magnetic order, or give one to a crystal that really has none."], "structure": {"cell": {"a": 5.298, "c": 14.039}, "sites": [["Mn", "3a", 0, 0, 0], ["Mn", "3a", 0, 0, 0.4982], ["Hf", "3a", 0, 0, 0.7177], ["Ti", "3a", 0, 0, 0.2178], ["O", "9b", 0.0483, 0.3365, 0.2829], ["O", "9b", 0.0561, 0.6976, 0.7864]], "relaxed_in": "r²SCAN+U (U = 1.7 eV on Mn and 1.4 eV on Ti)", "starting_structure": "a calculated one from the Alexandria database"}, "values": {"filled_shells": {"Mn 3d": {"electrons_per_atom": 5.2, "centre_eV": -2.28, "lower_mark_eV": -4.8, "upper_mark_eV": -0.2}, "Hf 5d": {"electrons_per_atom": 1.8, "centre_eV": -4.49, "lower_mark_eV": -5.7, "upper_mark_eV": -2.1}, "Ti 3d": {"electrons_per_atom": 1.9, "centre_eV": -4.28, "lower_mark_eV": -5.6, "upper_mark_eV": -1.8}, "O 2p": {"electrons_per_atom": 5.0, "centre_eV": -3.52, "lower_mark_eV": -5.4, "upper_mark_eV": -1.4}}, "shares_within_0.3_eV_of_the_valence_band_top_percent": {"Mn 3d": 50, "O 2p": 43, "Ti 3d": 2, "Hf 5d": 2, "the rest": 3}, "shares_within_0.3_eV_of_the_conduction_band_bottom_percent": {"Ti 3d": 78, "O 2p": 10, "Hf 5d": 5, "Mn 3d": 3, "the rest": 4}, "shares_of_the_highest_filled_state_percent": {"O 2p": 49, "Mn 3d": 47, "Hf 5d": 1, "Ti 3d": 1, "the rest": 2}, "shares_of_the_lowest_empty_state_percent": {"Ti 3d": 79, "Hf 5d": 8, "O 2p": 7, "Mn 3d": 2, "the rest": 3}}, "ground_state": {"method": "r²SCAN+U", "program": "our DFT code", "energy_above_hull_meV_per_atom": 36, "magnetic_order": "ferrimagnetic"}, "notes_on_the_results": {"notes": ["The remaining notes are on the crystal's structure and ground state.", "Its opposed Mn moments are equal, as in an antiferromagnet, and it counts as ferrimagnetic only because no symmetry relates their sites."]}, "run_times": {"this_property": ["Our DFT code, r²SCAN+U single point with density of states (10 atoms, 6×6×6 k-mesh, 13×13×13 k-mesh for the density of states, spin-polarised): 69 s on 16 vCPUs (AMD EPYC)."]}}